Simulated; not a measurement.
{"formula": "Pd6Ag5Sn", "space_group": "P2/m", "property": "Bader charges", "method": {"name": "r²SCAN, with Bader's analysis of the density", "program": "our DFT code", "known_error": "In our tests on over 100 crystals, our DFT code's and VASP's mean charges of an element differed by 0.01 e in the median, and by about 0.3 e at most, in perchlorates, where our DFT code's match a calculation with all the electrons."}, "notes": ["A Bader charge is not an oxidation state: in a salt it's usually smaller, and in an alloy it also counts how the atoms share the space.", "Our own script averages the atoms' charges, and gives any maximum of the density on a bond between two like atoms of a non-metal or metalloid to those atoms.", "Electrons between the atoms, as in an electride, count as an atom's unless the density has a maximum there.", "The values leave out spin–orbit coupling."], "values": {"mean_charges_e": {"Pd": -0.22, "Ag": 0.09, "Sn": 0.83}, "mean_basin_volumes_Å3": {"Pd": 16.7, "Ag": 15.8, "Sn": 15.6}}, "structure": {"cell": {"a": 4.664, "b": 6.061, "c": 7.016, "beta": 100.26}, "sites": [["Pd", "2i", 0, 0.2577, 0], ["Pd", "4o", 0.35, 0.2529, 0.6753], ["Ag", "1d", 0.5, 0, 0], ["Ag", "2m", 0.1558, 0, 0.3372], ["Ag", "2n", 0.1572, 0.5, 0.3442], ["Sn", "1e", 0.5, 0.5, 0]], "relaxed_in": "r²SCAN", "starting_structure": "a calculated one from the Alexandria database"}, "ground_state": {"method": "r²SCAN", "program": "our DFT code", "energy_above_hull_meV_per_atom": 19, "magnetic_order": "none"}, "run_times": {"this_property": ["Our DFT code, r²SCAN single point with Bader charges (12 atoms, 432 k-points): 23 s on 16 vCPUs (AMD EPYC)."]}}